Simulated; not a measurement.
{"formula": "CsZr6CI14", "space_group": "Cmce", "property": "Bader charges", "method": {"name": "r²SCAN+rVV10, with Bader's analysis of the density", "program": "our DFT code", "known_error": "In our tests on over 100 crystals, our DFT code's and VASP's mean charges of an element differed by 0.01 e in the median, and by about 0.3 e at most, in perchlorates, where our DFT code's match a calculation with all the electrons."}, "notes": ["Sites are numbered by element in the order of the structure's list, and are given only where an element's atoms differ by 0.05 e or more.", "A Bader charge is not an oxidation state: in a salt it's usually smaller, and in an alloy it also counts how the atoms share the space.", "Our own script averages the atoms' charges, and gives any maximum of the density on a bond between two like atoms of a non-metal or metalloid to those atoms.", "The values leave out spin–orbit coupling.", "The remaining notes are on the crystal's structure and ground state.", "r²SCAN+rVV10 can choose the wrong magnetic order, or give one to a crystal that really has none."], "caution": "The crystal's structure or ground state is in some doubt; see the notes after the results.", "values": {"mean_charges_e": {"Cs": 0.84, "Zr": 1.67, "C": -2.49, "I": -0.6}, "charges_of_unlike_sites_e": {"I1": -0.58, "I2": -0.64, "I3": -0.63, "I4": -0.59, "I5": -0.58}, "mean_basin_volumes_Å3": {"Cs": 38.9, "Zr": 15.1, "C": 16.7, "I": 42.3}}, "structure": {"cell": {"a": 15.875, "b": 14.347, "c": 12.973}, "sites": [["Cs", "4a", 0, 0, 0], ["Zr", "8f", 0, 0.131, 0.4032], ["Zr", "16g", 0.1046, 0.0636, 0.6067], ["C", "4b", 0.5, 0, 0], ["I", "8d", 0.2477, 0, 0], ["I", "8e", 0.25, 0.3483, 0.25], ["I", "8f", 0, 0.158, 0.7604], ["I", "16g", 0.1251, 0.0895, 0.2501], ["I", "16g", 0.1255, 0.2427, 0.5055]], "relaxed_in": "r²SCAN+rVV10", "starting_structure": "a calculated one from the Materials Project"}, "ground_state": {"method": "r²SCAN+rVV10", "program": "our DFT code", "energy_above_hull_meV_per_atom": 0, "magnetic_order": "ferromagnetic", "kind_of_order_is_decided_in_this_method": false}, "notes_on_the_results": {"notes": ["The remaining notes are on the crystal's structure and ground state.", "The magnetic order is undecided, since a rougher run with opposed spins, which are slight within the atomic spheres, ended near or below parallel spins and wasn't followed up.", "The ground state's band edges weren't searched for again with spin–orbit coupling, so its gap with that may be too wide.", "In r²SCAN+rVV10, a gap as narrow as this crystal's is often half the real one, or less."]}, "run_times": {"this_property": ["Our DFT code, r²SCAN+rVV10 single point with Bader charges (44 atoms, 72 k-points, spin-polarised): 8.4 min on 16 vCPUs (Intel Xeon)."]}}